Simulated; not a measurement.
{"material": "amorphous SiO₂/largely crystalline HfO₂ with an oxide layer of Be, at 3.6×10¹⁴ cations/cm²", "family": "thinner and thicker dipole layers between amorphous silica and largely crystalline hafnia", "design": {"dopant": "Be", "codopant": null, "share": 50, "cations": 4}, "added_cations_1e14_per_cm2": {"Be": 3.63}, "method": "Learned potentials made this structure. NEP89 quenched the two films, and PET-MAD relaxed them, and then, with every mass set to 25 u, melted the middle of the stack at 5000 K, held it at 3200 K for 4.5 ps, cooled it to 1400 K in 9 ps and then to 100 K, and relaxed it. r²SCAN at 500 eV (PAW, Γ point, dipole correction) then relaxed it for up to 12 steps, towards 0.12 eV/Å. Atoms tagged 0 stayed where the potentials put them, and those tagged 2 moved as one body. The undoped stacks' and crystalline oxides' values were calculated beforehand in the DFT code, with the same PAW files. A threshold shift is the vacuum step of a blank, which is the same stack with a layer of HfO₂, less this stack's. The blank's layer has as many cations as this one. What HSE06 adds to the blank is taken from a blank with eight. No cell was tested for whether bonds still join the silica to the hafnia.", "check_against_measurements": "At this dose the method failed its check. With La, Al and Y, mean shifts from the blank were 0.165 V off, where predicting no shift gives 0.166, though the three came out in the measured order. From the stack with no layer, which wasn't the check's zero, they were 0.05 V off. The measured values were interpolated or scaled from other doses, and the other elements and quantities are unchecked at this one. No measured shift was compared for Be.", "limits": "There is no silicon channel, gate metal or fixed charge, and the layer was put at the interface by hand. The potentials have no explicit long-range electrostatics. PET-MAD's energies favour large dipoles more than r²SCAN's do, so it probably exaggerates differences between layers. The slab's free faces can set its gap. The melt's height is fixed by an assumed volume for each oxide, which the added thickness mostly repeats.", "note": "This is one small glass. Its step scatters from glass to glass by 0.6 to 1.2 V, depending on the layer, so only the mean of many is a prediction. A state's shares are as the DFT code divides it among the atoms, and another division would give other shares.", "zero_of_the_shifts": "The blank only adds HfO₂ to HfO₂, which should shift nothing, yet its vacuum step lies 0.21 ± 0.05 V from that of the stack with no layer, for an unknown cause. So the zero of these shifts is unsure by about that much, and those from the blank were mostly more negative than the measured ones.", "threshold_shift_of_all_cells_V": {"mean": 0.007, "standard_error": 0.064, "cells": 128, "mean_from_the_stack_with_no_layer": 0.22}, "r2SCAN": {"vacuum_step_hafnia_less_silica_eV": -1.333, "slab_gap_eV": 3.777, "highest_filled_state_shares": {"O": 0.93, "Si": 0.02, "Hf": 0.02, "Be": 0.04}, "lowest_empty_state_shares": {"O": 0.39, "Si": 0.0, "Hf": 0.6, "Be": 0.0}, "threshold_shift_V": 0.083, "largest_force_left_eV_per_angstrom": 0.08, "dopants": {"Be": {"effective_coordination_number": 2.9, "oxygen_bond_angstrom": 1.543, "share_of_its_oxygens_on_Si": 0.5, "share_of_its_oxygens_on_Hf": 0.83}}, "Si_O_Si_bridges": 43, "oxygens_on_one_Si": 11, "O_O_bonds": 0}, "structure_from_the_learned_potentials": {"cell_angstrom": [10.5, 10.5, 27.0], "elements": "O O Si O O O O O O Si Si Si Si O O Si O Si O O O Si Si O O Si O O Si O O O O Si O Si Si O O Si O O O O O O O O Si O O O Si O O O O Si Si Si Si O Si Si O O O O O Si O O Hf O O Hf O Hf Hf O O O Hf Hf O O Hf O Hf O Hf O O O Hf O Hf O O O O O Hf O O O O O O O O O O O O O O O O Hf O O Hf Hf O O O Hf O O Hf Hf O O O Hf O O Hf Hf O Hf Hf Hf O O O Be Be Be O Be", "tags": "11001001010010001110111011101010100111100110100101100101011000010011101021212121212121112222221211111221222211121111211111121122221122221221212211111111", "positions_angstrom": [[10.136, 0.573, 18.119], [4.295, 8.685, 9.821], [0.344, 5.976, 6.16], [9.718, 9.804, 5.348], [4.355, 2.218, 9.971], [4.152, 6.838, 7.847], [7.251, 0.693, 5.233], [9.58, 4.392, 10.436], [0.529, 8.757, 7.467], [7.05, 9.966, 11.302], [0.458, 9.596, 8.839], [3.5, 6.407, 6.42], [5.962, 5.371, 11.868], [6.832, 5.11, 6.71], [0.654, 3.058, 7.892], [5.507, 4.121, 6.578], [6.9, 10.231, 9.718], [9.571, 8.433, 11.156], [7.8, 5.709, 9.026], [6.113, 8.684, 7.852], [1.613, 2.377, 10.195], [5.476, 3.326, 9.649], [8.632, 5.66, 10.418], [4.323, 5.068, 5.963], [8.717, 0.969, 16.018], [3.048, 9.276, 10.692], [5.86, 4.532, 13.255], [5.189, 3.599, 8.086], [0.407, 2.08, 9.182], [5.562, 2.706, 5.706], [7.537, 5.648, 11.611], [8.28, 10.356, 7.436], [8.687, 2.971, 12.284], [6.818, 10.139, 8.119], [4.544, 0.043, 5.316], [2.712, 2.501, 13.685], [3.035, 1.95, 10.84], [5.695, 9.551, 12.061], [9.736, 9.409, 9.874], [5.759, 1.071, 5.87], [3.595, 9.379, 7.467], [5.239, 6.815, 11.88], [6.981, 2.77, 9.999], [9.48, 6.137, 7.09], [3.196, 2.83, 12.175], [8.721, 3.647, 7.44], [3.735, 7.748, 5.458], [1.704, 9.029, 9.809], [0.486, 8.895, 5.833], [9.481, 1.868, 9.969], [9.585, 6.943, 10.597], [1.92, 6.02, 6.638], [4.563, 8.34, 8.271], [2.042, 3.719, 14.518], [1.916, 9.595, 5.388], [5.285, 4.611, 10.603], [0.292, 7.362, 5.264], [4.908, 8.21, 12.616], [0.499, 4.483, 14.277], [8.717, 0.44, 5.964], [3.476, 9.358, 5.838], [0.119, 4.393, 5.681], [10.071, 3.192, 6.675], [8.196, 2.203, 10.899], [9.642, 1.796, 5.963], [0.574, 0.648, 8.463], [3.324, 8.569, 12.183], [3.049, 0.346, 11.032], [6.492, 1.742, 14.327], [8.234, 5.179, 7.577], [8.108, 8.822, 11.724], [5.866, 0.78, 7.466], [6.56, 5.957, 20.241], [0.722, 5.287, 15.861], [4.811, 7.07, 19.95], [6.476, 7.296, 15.656], [6.559, 4.584, 21.713], [1.163, 4.569, 17.67], [1.313, 3.293, 21.341], [1.051, 0.173, 15.898], [3.062, 4.584, 21.712], [6.639, 0.16, 18.051], [8.311, 8.544, 21.336], [5.629, 3.599, 14.985], [1.314, 9.799, 19.754], [8.174, 6.012, 16.024], [9.922, 7.038, 16.106], [9.95, 3.138, 14.87], [3.06, 5.957, 20.238], [3.06, 9.834, 21.713], [10.061, 0.71, 20.237], [10.061, 4.587, 21.713], [3.061, 2.143, 21.767], [6.561, 7.393, 21.766], [1.419, 9.646, 17.645], [1.312, 4.548, 19.757], [0.779, 10.041, 13.943], [5.292, 5.513, 15.78], [9.887, 3.364, 17.714], [7.222, 3.512, 16.196], [10.013, 5.888, 18.019], [8.309, 4.548, 19.758], [8.311, 3.293, 21.34], [1.895, 1.108, 13.564], [10.061, 2.145, 21.765], [3.06, 7.393, 21.763], [4.811, 1.822, 19.95], [10.061, 7.396, 21.764], [7.611, 0.92, 11.789], [9.577, 0.308, 13.602], [0.599, 8.176, 14.805], [8.309, 9.798, 19.753], [0.173, 8.495, 12.38], [8.162, 8.531, 15.974], [4.878, 10.466, 15.741], [3.143, 0.724, 18.045], [8.31, 7.073, 19.949], [2.924, 5.602, 18.069], [6.586, 5.543, 18.194], [8.46, 1.83, 14.067], [3.008, 8.634, 17.449], [1.82, 2.747, 17.118], [10.494, 1.876, 16.527], [6.561, 0.708, 20.24], [4.45, 3.141, 16.963], [4.115, 2.204, 14.498], [10.06, 9.836, 21.706], [1.312, 8.544, 21.337], [4.811, 9.795, 19.756], [1.312, 1.825, 19.95], [8.417, 9.977, 17.403], [8.25, 4.602, 17.499], [4.812, 4.546, 19.755], [6.562, 2.143, 21.766], [6.562, 9.834, 21.712], [4.812, 8.541, 21.339], [10.254, 8.541, 17.464], [8.311, 1.824, 19.949], [3.061, 0.708, 20.241], [4.74, 4.956, 17.633], [1.311, 7.073, 19.948], [4.744, 9.736, 17.507], [10.06, 5.959, 20.241], [4.812, 3.292, 21.339], [5.379, 8.004, 14.146], [5.709, 8.003, 17.226], [0.547, 4.128, 12.698], [3.247, 2.131, 17.302], [5.154, 1.003, 14.735], [0.216, 7.354, 13.513], [10.153, 6.026, 13.968], [9.916, 3.899, 11.825]]}, "structure_after_r2SCAN": {"cell_angstrom": [10.5, 10.5, 27.0], "elements": "O O Si O O O O O O Si Si Si Si O O Si O Si O O O Si Si O O Si O O Si O O O O Si O Si Si O O Si O O O O O O O O Si O O O Si O O O O Si Si Si Si O Si Si O O O O O Si O O Hf O O Hf O Hf Hf O O O Hf Hf O O Hf O Hf O Hf O O O Hf O Hf O O O O O Hf O O O O O O O O O O O O O O O O Hf O O Hf Hf O O O Hf O O Hf Hf O O O Hf O O Hf Hf O Hf Hf Hf O O O Be Be Be O Be", "tags": "11001001010010001110111011101010100111100110100101100101011000010011101021212121212121112222221211111221222211121111211111121122221122221221212211111111", "positions_angstrom": [[9.893, 0.821, 18.085], [4.274, 8.732, 9.81], [0.344, 5.976, 6.16], [9.718, 9.804, 5.348], [4.334, 2.249, 10.005], [4.152, 6.838, 7.847], [7.251, 0.693, 5.233], [9.536, 4.433, 10.355], [0.529, 8.757, 7.467], [6.992, 10.025, 11.296], [0.458, 9.596, 8.839], [3.5, 6.407, 6.42], [5.926, 5.433, 11.848], [6.832, 5.11, 6.71], [0.654, 3.058, 7.892], [5.507, 4.121, 6.578], [6.875, 10.274, 9.712], [9.52, 8.489, 11.149], [7.786, 5.779, 8.996], [6.113, 8.684, 7.852], [1.584, 2.391, 10.2], [5.451, 3.35, 9.65], [8.6, 5.711, 10.396], [4.323, 5.068, 5.963], [8.5, 1.175, 15.97], [3.03, 9.327, 10.686], [5.779, 4.638, 13.252], [5.189, 3.599, 8.086], [0.396, 2.078, 9.176], [5.562, 2.706, 5.706], [7.506, 5.666, 11.586], [8.28, 10.356, 7.436], [8.629, 3.044, 12.223], [6.818, 10.139, 8.119], [4.544, 0.043, 5.316], [2.541, 2.697, 13.667], [3.004, 1.996, 10.866], [5.636, 9.614, 12.045], [9.698, 9.398, 9.824], [5.759, 1.071, 5.87], [3.595, 9.379, 7.467], [5.235, 6.892, 11.846], [6.965, 2.803, 9.947], [9.48, 6.137, 7.09], [3.122, 2.936, 12.172], [8.721, 3.647, 7.44], [3.735, 7.748, 5.458], [1.687, 9.063, 9.819], [0.486, 8.895, 5.833], [9.465, 1.876, 9.966], [9.562, 6.976, 10.658], [1.92, 6.02, 6.638], [4.563, 8.34, 8.271], [1.877, 3.932, 14.482], [1.916, 9.595, 5.388], [5.262, 4.643, 10.596], [0.292, 7.362, 5.264], [4.846, 8.27, 12.585], [0.317, 4.685, 14.235], [8.717, 0.44, 5.964], [3.476, 9.358, 5.838], [0.119, 4.393, 5.681], [10.071, 3.192, 6.675], [8.162, 2.238, 10.86], [9.642, 1.796, 5.963], [0.574, 0.648, 8.463], [3.271, 8.59, 12.155], [3.022, 0.391, 11.083], [6.296, 1.902, 14.302], [8.234, 5.179, 7.577], [8.051, 8.879, 11.7], [5.866, 0.78, 7.466], [6.323, 6.224, 20.202], [0.508, 5.479, 15.833], [4.575, 7.337, 19.912], [6.283, 7.464, 15.685], [6.322, 4.851, 21.675], [0.943, 4.794, 17.639], [1.076, 3.56, 21.303], [0.829, 0.412, 15.875], [2.825, 4.851, 21.673], [6.402, 0.394, 18.005], [8.075, 8.81, 21.298], [5.443, 3.768, 14.998], [1.077, 10.065, 19.716], [7.985, 6.194, 15.98], [9.708, 7.26, 16.093], [9.748, 3.338, 14.816], [2.823, 6.224, 20.2], [2.824, 10.101, 21.674], [9.824, 0.977, 20.198], [9.824, 4.853, 21.675], [2.825, 2.41, 21.729], [6.325, 7.66, 21.727], [1.177, 9.884, 17.621], [1.076, 4.815, 19.719], [0.625, 10.232, 13.938], [5.091, 5.686, 15.74], [9.67, 3.595, 17.694], [7.02, 3.688, 16.217], [9.796, 6.131, 17.98], [8.073, 4.815, 19.72], [8.075, 3.56, 21.302], [1.692, 1.324, 13.531], [9.825, 2.412, 21.727], [2.824, 7.66, 21.725], [4.575, 2.088, 19.912], [9.825, 7.663, 21.726], [7.533, 0.99, 11.78], [9.419, 0.466, 13.612], [0.449, 8.378, 14.831], [8.073, 10.065, 19.714], [0.1, 8.654, 12.378], [7.937, 8.728, 15.982], [4.654, 10.607, 15.667], [2.923, 0.973, 18.004], [8.074, 7.339, 19.911], [2.688, 5.844, 18.03], [6.36, 5.795, 18.144], [8.263, 1.98, 14.018], [2.762, 8.874, 17.421], [1.591, 2.976, 17.072], [10.262, 2.116, 16.49], [6.324, 0.974, 20.202], [4.226, 3.375, 16.979], [3.909, 2.382, 14.539], [9.824, 10.103, 21.668], [1.076, 8.81, 21.299], [4.574, 10.062, 19.718], [1.076, 2.092, 19.912], [8.186, 10.212, 17.369], [8.027, 4.823, 17.482], [4.575, 4.813, 19.717], [6.325, 2.41, 21.728], [6.325, 10.101, 21.674], [4.575, 8.808, 21.301], [10.02, 8.779, 17.441], [8.074, 2.091, 19.911], [2.824, 0.974, 20.203], [4.504, 5.202, 17.598], [1.074, 7.34, 19.91], [4.511, 9.952, 17.462], [9.824, 6.225, 20.203], [4.575, 3.559, 21.3], [5.25, 8.105, 14.129], [5.434, 8.194, 17.208], [0.415, 4.322, 12.66], [3.018, 2.366, 17.25], [4.955, 1.181, 14.706], [0.111, 7.552, 13.536], [10.004, 6.23, 13.921], [9.842, 3.975, 11.761]]}, "run_times": ["melt and quench of 2 cells with the learned potential PET-MAD, 64 runs (152 atoms): 2,042 to 4,110 s each on 4 vCPUs (AMD EPYC, Intel Xeon).", "r²SCAN relaxation, 128 runs (152 atoms): 95 to 919 s each on 16 vCPUs (AMD EPYC, Intel Xeon).", "HSE06 single point, 4 runs (152 atoms): 384 to 696 s each on 16 vCPUs (AMD EPYC, Intel Xeon)."]}